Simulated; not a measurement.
{"formula": "C16H22Br2N2", "space_group": "P-1", "property": "effective masses", "method": {"name": "r²SCAN+rVV10 without spin–orbit coupling or phonons, as the bare bands' conductivity masses, averaged over each edge's carriers at 300 K", "program": "The DFT code and BoltzTraP2 26.3.1"}, "notes": ["A carrier's mass is the harmonic mean over directions.", "The distance to the next band is the least at one k-point, among the states within 0.1 eV of the edge.", "Coordinates of k are in the reciprocal axes of the conventional cell.", "The remaining notes are on the crystal's structure and ground state.", "In a crystal of molecules, the gap in r²SCAN+rVV10 was typically 35 to 45% narrower than by G₀W₀ in our tests."], "values": {"electron_mass_mₑ": 8.1, "electron_masses_by_direction_mₑ": {"at 6° from a": 4.0, "at 16° from the normal to the ab plane": 13, "at 2° from the normal to the ac plane": 22}, "electron_density_of_states_mass_mₑ": 9.4, "effective_density_of_conduction_states_at_300_K_per_cm3": 7.2e+20, "conduction_bottom_at": "zone-boundary point k = (0, 0.5, −0.5)", "distance_to_the_next_conduction_band_eV": 0.01, "hole_mass_mₑ": 5.2, "hole_masses_by_direction_mₑ": {"at 14° from [01−1]": 2.3, "at 19° from [011]": 11, "at 10° from the normal to the bc plane": 20}, "hole_density_of_states_mass_mₑ": 5.2, "effective_density_of_valence_states_at_300_K_per_cm3": 3e+20, "valence_top_at": "zone-boundary point k = (−0.5, 0.5, 0.5)", "distance_to_the_next_valence_band_eV": 0.02}, "structure": {"cell": {"a": 7.348, "b": 7.644, "c": 8.182, "alpha": 94.82, "beta": 115.85, "gamma": 103.79}, "sites": [["C", "2i", 0.0181, 0.2728, 0.0423], ["C", "2i", 0.0442, 0.5627, 0.4493], ["C", "2i", 0.0604, 0.078, 0.2626], ["C", "2i", 0.07, 0.8488, 0.8757], ["C", "2i", 0.2329, 0.318, 0.0982], ["C", "2i", 0.2735, 0.1254, 0.3126], ["C", "2i", 0.2805, 0.5933, 0.5144], ["C", "2i", 0.4147, 0.7116, 0.7105], ["H", "2i", 0.0048, 1.0176, 0.6719], ["H", "2i", 0.0141, 0.6953, 0.4656], ["H", "2i", 0.043, 0.497, 0.7002], ["H", "2i", 0.0823, 0.6708, 0.0673], ["H", "2i", 0.2397, 0.8877, 0.9222], ["H", "2i", 0.3136, 0.4117, 0.0419], ["H", "2i", 0.3126, 0.4606, 0.5138], ["H", "2i", 0.3275, 0.6603, 0.4195], ["H", "2i", 0.3839, 0.0735, 0.4184], ["H", "2i", 0.3896, 0.6431, 0.8137], ["H", "2i", 0.3826, 0.8439, 0.7194], ["N", "2i", 0.3556, 0.2429, 0.2308], ["Br", "2i", 0.4409, 0.2128, 0.785]], "relaxed_in": "r²SCAN+rVV10", "starting_structure": "a measured one from the Crystallography Open Database"}, "ground_state": {"method": "r²SCAN+rVV10", "program": "dft", "energy_above_hull_meV_per_atom": 158, "magnetic_order": "none"}, "notes_on_the_results": {"notes": ["The remaining notes are on the crystal's structure and ground state.", "Its volume ends 6% smaller than in the measured structure from which it began. The calculation leaves out thermal and zero-point expansion."], "on_the_method": {"known_error": "We have no test on crystals of molecules or on bands as narrow as its electrons' and holes', whose masses depend strongly on the functional, and whose real carriers often hop as small polarons."}}, "run_times": {"this_property": ["r²SCAN+rVV10 single point with band energies, 6 runs (42 atoms, 3×3×3 k-mesh): from 6 s (bands at 1 k-point) to 31 s (bands at 320 k-points) on 16 vCPUs (AMD EPYC), summing to 1.8 min.", "BoltzTraP2, band interpolation and Boltzmann transport (42 atoms, 8 bands, 428 irreducible k-points): 8 s on 4 vCPUs (AMD EPYC).", "Together these used 29 vCPU-minutes."]}}